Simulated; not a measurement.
{"title": "Diffusion of Al through Ti₂N, by Ti vacancies", "series": ["Al in conducting nitrides, on a metal's site", "Guests in Ti₂N, on the Ti site"], "method": "Plane-wave PAW DFT in our DFT code, in a neutral periodic cell of the ideal crystal, of fixed size, at 0 K, with no zero-point energy or spin–orbit coupling. The learned potential PET-MAD-S 1.6 proposed starting structures, and gives none of the values. r²SCAN relaxed them with quicker settings: a 2×2×2 k-mesh, a smearing of 0.2 eV, coarser grids, larger cores for a host's late metals, and plane waves that fade out around 390 eV. r²SCAN's energies are single points at those structures, on a 6×6×6 mesh (interpolated from a coarser one) with that cutoff at 510 eV and a search for lower electronic and magnetic states, and are extrapolated from a smearing of 0.1 eV to none. PBEsol, RPBE and optB86b-vdW gave single points on the coarse mesh, with spin only where r²SCAN has moments and with those structures stretched to each one's own lattice, and take r²SCAN's correction for the mesh. HSE06 did likewise at r²SCAN's lattice, for r²SCAN's lowest form and highest saddle alone, though a hybrid on so coarse a mesh is unreliable in a conductor.", "search": "The potential found 15 forms and tried 60 paths between them. r²SCAN then made 15 relaxations, screened the saddles that could matter by single points, and made 9 climbing-image elastic bands, from bent starts. No saddle's vibrations were calculated. The search allows one vacancy, within 5.2 Å of the guest, and at most one host atom on a wrong site, so it leaves out clusters of vacancies. This is diffusion through the perfect lattice, while in a real film grain boundaries are often much faster.", "definitions": "The migration barrier is the highest saddle of the lowest path found on which the guest can travel without end, over the defect's lowest form. The pair has to travel as a whole, so the vacancy must also get round the guest, or leave it and come back. A binding energy is positive where the two attract. The activation energies are the highest saddle over the lone guest on its site, with and without the cost of making the vacancy, and hold at low temperature while few guests are paired. But where a vacancy costs less than the binding energy, most guests on these sites are paired in equilibrium, so the one with equilibrium vacancies counts from the pair, and equals the migration barrier. Clusters aren't allowed for. A guest that prefers another sort of site has to pay that difference too. A removed host atom goes to a reservoir at either of two limits. Each is where the host meets that pure element (hexagonal close-packed Ti; N₂ gas) or, if that comes first, where the other element's vacancies cost nothing. Each method has its own limits, which are named as in r²SCAN. These are outer bounds, which ignore antisites, the host's other compounds and any that the guest would form. A relaxation volume is by how much the defect would swell the crystal at a fixed shape (which the bulk modulus also assumes), and directions are on the conventional cell's three axes.", "known_errors": "Against measurements, the main method's activation energies with equilibrium vacancies, taken at a pure element's chemical potential or midway between the two and not at these records' narrower limits, were 51% off on average (2.25 eV, and at worst 101% too high, for Mo in MoSi₂) for 10 cases in TiC, ZrC, NbC, NiAl, MoSi₂, TiSi₂, CoSi₂ and TiN, and 9 were too high. That misses our mark for the values. The other functionals erred alike. The cell's size and the search's limits explain a part. The rest, which wasn't tested, is probably that real samples are off stoichiometry, and diffuse by clusters of defects or along boundaries. So diffusion in a real film may be many decades faster. The barrier wasn't checked apart from the other terms. In tests, a final mesh 1.6 times as dense moved 9 barriers by 0.01 eV on average (0.4% of their size, and 0.03 eV at most), and 21 vacancies' formation energies by 0.03 eV on average (1.4% of their size, and 0.13 eV at most). Cells of twice the size moved 14 barriers by 0.09 eV on average (3.0% of their size, and 0.39 eV at most), and 12 vacancies' formation energies by 0.07 eV on average (2.3% of their size, and 0.29 eV at most). VASP in our DFT code's place moved 7 barriers by 0.01 eV on average (0.3% of their size, and 0.02 eV at most), and 4 vacancies' formation energies by 0.01 eV on average (0.3% of their size, and 0.02 eV at most). The search can miss a lower path or form. Of 53 routes that a test searched again, twice as hard and with other potentials, 4 ended with a saddle or a resting form over 0.1 eV lower, and 2 with one that much higher, by up to 23% of the barrier. Binding energies are less sure in proportion. The denser mesh moved 7 of them by 0.03 eV on average (9% of their size, and 0.06 eV at most), and the larger cells moved 10 by 0.04 eV (10%, and 0.14 eV at most).", "host": {"name": "Ti₂N", "structure": "anti-rutile", "space_group": "P4_2/mnm (136)", "r²SCAN lattice constants, Å": [4.935, 4.935, 3.023], "r²SCAN bulk modulus, GPa": 217, "supercell": "96 sites, at least 11.57 Å from their images", "formation energy, eV per atom": {"r²SCAN": -1.47, "PBEsol": -1.47, "RPBE": -1.18, "optB86b-vdW": -1.45}, "r²SCAN chemical potentials, in eV from the pure elements'": {"Ti-rich": {"Ti": 0.0, "N": -4.4}, "N-rich": {"Ti": -2.2, "N": 0.0}}}, "values": {"migration barrier, eV": {"r²SCAN": 2.42, "PBEsol": 2.37, "RPBE": 2.23, "optB86b-vdW": 2.28, "HSE06": 2.51}, "vacancy's formation energy, eV": {"against pure Ti": {"r²SCAN": 3.86, "PBEsol": 4.1, "RPBE": 3.46, "optB86b-vdW": 3.94}, "Ti-rich": {"r²SCAN": 3.86, "PBEsol": 4.1, "RPBE": 3.46, "optB86b-vdW": 3.94}, "N-rich": {"r²SCAN": 1.66, "PBEsol": 1.89, "RPBE": 1.69, "optB86b-vdW": 1.76}}, "activation energy with equilibrium vacancies, eV": {"Ti-rich": {"r²SCAN": 5.98, "PBEsol": 6.2, "RPBE": 5.43, "optB86b-vdW": 5.94}, "N-rich": {"r²SCAN": 3.77, "PBEsol": 3.99, "RPBE": 3.66, "optB86b-vdW": 3.76}}, "binding energy of the lowest pair, eV": {"r²SCAN": 0.31, "PBEsol": 0.27, "RPBE": 0.27, "optB86b-vdW": 0.29}, "activation energy at a fixed concentration of vacancies, eV": {"r²SCAN": 2.11, "PBEsol": 2.11, "RPBE": 1.97, "optB86b-vdW": 2.0}, "r²SCAN binding energy of a pair 4.66 Å apart, partly with the quicker settings, eV": 0.0, "the path's highest hop that moves the guest": {"in which": "the guest moves 2.74 Å", "its top over the lowest pair, eV": {"r²SCAN": 0.97, "PBEsol": 0.93, "RPBE": 0.81, "optB86b-vdW": 0.85}}, "directions": "That barrier is for travel in all three dimensions.", "agreement": "r²SCAN, PBEsol, RPBE and optB86b-vdW put the migration barrier from 2.23 to 2.42 eV, a spread of 8% of r²SCAN's value."}, "rates": {"about": "Each is log₁₀ of a rate in s⁻¹, as ν exp(−E/kT) with that functional's energy. ν is 5.4 THz, the frequency in a sine-shaped well of the limiting hop's r²SCAN height, length and mass. That leaves out the entropy and the number of equivalent hops, which can add two or more decades, and an error of 0.1 eV is 0.75 decades at 400 °C.", "one pair's passages over the highest saddle": {"100 °C": {"r²SCAN": -20.0, "PBEsol": -19.3, "RPBE": -17.4, "optB86b-vdW": -18.1}, "400 °C": {"r²SCAN": -5.4, "PBEsol": -5.0, "RPBE": -4.0, "optB86b-vdW": -4.4}, "800 °C": {"r²SCAN": 1.4, "PBEsol": 1.6, "RPBE": 2.2, "optB86b-vdW": 2.0}}}, "the lowest form, in r²SCAN": {"form": "The guest is on a site of Ti, 0.11 Å from its centre. Empty site: Ti (2.7 Å from the guest).", "guest's nearest atoms' distances, Å": {"N": [1.99, 1.99, 2.09]}, "guest's moment, μB": 0.0, "relaxation volume, Å³": -4.4, "atoms around the guest (x y z from it, Å)": "N 0.91 0.91 1.51; N 0.91 0.91 -1.51; N -1.48 -1.47 0.00; Ti 2.36 -0.51 -1.52; Ti 2.36 -0.51 1.52; Ti -0.52 2.36 1.52; Ti -0.52 2.36 -1.52; Ti -0.53 -2.53 -1.50; Ti -2.54 -0.53 -1.50; Ti -0.53 -2.53 1.50; Ti -2.54 -0.53 1.50; Ti -0.10 -0.10 -3.08; Ti -0.10 -0.10 3.09"}, "the highest saddle, in r²SCAN": {"on a hop in which": "an atom of Ti moves 2.82 Å", "that atom's nearest atoms' distances, Å": {"N": [1.94, 2.28]}, "guest's nearest atoms' distances, Å": {"N": [2.01, 2.01, 2.1]}, "guest's moment, μB": 0.0, "relaxation volume, Å³": -3.8, "atoms around the guest (x y z from it, Å)": "N 1.03 1.01 1.40; N -1.44 -1.41 -0.06; N 0.97 1.16 -1.45; Ti 1.37 -0.49 -2.40; Ti -0.47 -2.44 1.46; Ti -2.37 -0.38 -1.61; Ti -2.46 -0.42 1.46; Ti 2.48 -0.45 1.47; Ti -0.46 2.48 1.47; Ti 2.08 2.06 -0.07; Ti -0.45 -2.44 -1.57; Ti -0.51 2.47 -1.56; Ti 0.01 0.02 2.97; Ti 2.01 -2.85 -0.08"}, "path": {"about": "Energies here are r²SCAN's with the quicker settings, over form A, which is the lowest with the final ones. These hops can be repeated without end, and each round advances the guest by 2.47 Å along [0 1 0] on average.", "forms": {"A": {"energy, eV": 0.0, "form": "The guest is on a site of Ti, 0.11 Å from its centre. Empty site: Ti (2.7 Å from the guest)."}, "B": {"energy, eV": 0.06, "form": "The guest is on a site of Ti, 0.07 Å from its centre. Empty site: Ti (3.1 Å from the guest)."}, "C": {"energy, eV": 0.2, "form": "The guest is on a site of Ti, 0.16 Å from its centre. Empty site: Ti (2.8 Å from the guest)."}, "D": {"energy, eV": 0.19, "form": "The guest is on a site of Ti, 0.09 Å from its centre. Empty site: Ti (2.9 Å from the guest)."}}, "hops": [{"from": "B", "to": "C", "in which": "an atom of Ti moves 2.82 Å", "top, eV": 2.39}, {"from": "C", "to": "D", "in which": "the guest moves 2.74 Å", "top, eV": 0.96}, {"from": "D", "to": "B", "in which": "an atom of Ti moves 2.85 Å", "top, eV": 2.36}]}, "run_times": ["r²SCAN relaxation of the perfect supercell, in our DFT code (96 atoms): 59 s on 16 vCPUs (AMD EPYC).", "r²SCAN single points at the full cutoff, on the fine mesh with a search for lower electronic states, and on the coarse mesh, in our DFT code, 10 runs (95 to 96 atoms): 547 to 1,679 s each on 16 vCPUs (AMD EPYC, Intel Xeon).", "single points in PBEsol, RPBE, optB86b-vdW, in our DFT code, 4 runs (95 to 96 atoms): 85 to 1,053 s each on 8 vCPUs (AMD EPYC).", "relaxations of a reference crystal or molecule in each functional, in our DFT code, 8 runs (2 to 6 atoms): 4 to 43 s each on 8 vCPUs (AMD EPYC).", "a search for forms and paths with the learned potential PET-MAD-S 1.6, which only proposes structures (95 atoms): 757 s on 8 vCPUs (AMD EPYC).", "a stretch of the search for the lowest path, which is many r²SCAN relaxations and elastic bands, in our DFT code, 2 runs (95 atoms): 274 to 2,825 s each on 16 vCPUs (AMD EPYC).", "single points in HSE06, in our DFT code (95 atoms): 39 s on one H200.", "a search for single sites' forms with the learned potential PET-MAD-S 1.6, which only proposes structures, 2 runs (95 to 96 atoms): 124 to 418 s each on 4 vCPUs (AMD EPYC).", "r²SCAN relaxations of one site, in our DFT code, 2 runs (95 to 96 atoms): 77 to 261 s each on 8 vCPUs (AMD EPYC)."]}